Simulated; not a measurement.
{"material": "amorphous SiO₂/largely crystalline HfO₂ with an oxide layer of 50% La and 50% Sm", "family": "dipole layers between amorphous silica and largely crystalline hafnia", "design": {"dopant": "La", "codopant": "Sm", "share": 50}, "added_cations_1e14_per_cm2": {"La": 3.63, "Sm": 3.63}, "method": "Learned potentials made this structure. NEP89 quenched the two films, and PET-MAD relaxed them, and then, with every mass set to 25 u, melted the middle of the stack at 5000 K, held it at 3200 K for 4.5 ps, cooled it to 1400 K in 9 ps and then to 100 K, and relaxed it. r²SCAN in our DFT code at 500 eV (PAW, Γ point, dipole correction) then relaxed it for up to 12 steps, towards 0.12 eV/Å. Atoms tagged 0 stayed where the potentials put them, and those tagged 2 moved as one body. The undoped stacks' and crystalline oxides' values were calculated beforehand in our DFT code, with the same PAW files. A threshold shift is the vacuum step of a blank, which is the same stack with a layer of HfO₂, less this stack's. The learned potential is poor for open 4f shells, so it melted Y in place of Sm, and only the DFT relaxation tells the two apart. There Sm is trivalent, with its 4f electrons held in the core, so their levels are left out of the gap.", "check_against_measurements": "This method missed its check: for six elements, differences between mean shifts were 0.32 V off, where 0.25 was allowed and predicting no change gives 0.44. That supports a large change's direction, and not its size. The other quantities are unchecked. No measured shift was compared for Sm.", "limits": "There is no silicon channel, gate metal or fixed charge, and the layer was put at the interface by hand. The potentials have no explicit long-range electrostatics. PET-MAD's energies favour large dipoles more than r²SCAN's do, so it probably exaggerates differences between layers. The slab's free faces can set its gap. The melt's height is fixed by an assumed volume for each oxide, which the added thickness mostly repeats.", "note": "This is one small glass. Its step scatters from glass to glass by 0.6 to 1.2 V, depending on the layer, so only the mean of many is a prediction. A state's shares are as our DFT code divides it among the atoms, and another division would give other shares.", "caution": "Some of these results are doubtful; see the notes after them.", "zero_of_the_shifts": "The blank only adds HfO₂ to HfO₂, which should shift nothing, yet its vacuum step lies 0.26 ± 0.05 V from that of the stack with no layer, for an unknown cause. So the zero of these shifts is unsure by about that much, and those from the blank were mostly more negative than the measured ones.", "threshold_shift_of_all_cells_V": {"mean": -0.546, "standard_error": 0.072, "cells": 128, "mean_from_the_stack_with_no_layer": -0.282}, "r2SCAN": {"vacuum_step_hafnia_less_silica_eV": -0.861, "slab_gap_eV": 4.13, "highest_filled_state_shares": {"Si": 0.0, "O": 0.94, "Hf": 0.04, "Sm": 0.0, "La": 0.02}, "lowest_empty_state_shares": {"Si": 0.08, "O": 0.51, "Hf": 0.0, "Sm": 0.39, "La": 0.01}, "threshold_shift_V": -1.072, "largest_force_left_eV_per_angstrom": 0.108, "dopants": {"La": {"effective_coordination_number": 6.14, "oxygen_bond_angstrom": 2.466, "share_of_its_oxygens_on_Si": 0.32, "share_of_its_oxygens_on_Hf": 0.76}, "Sm": {"effective_coordination_number": 4.69, "oxygen_bond_angstrom": 2.297, "share_of_its_oxygens_on_Si": 0.61, "share_of_its_oxygens_on_Hf": 0.44}}, "Si_O_Si_bridges": 41, "oxygens_on_one_Si": 14, "O_O_bonds": 0}, "structure_from_the_learned_potentials": {"cell_angstrom": [10.5, 10.5, 29.0], "elements": "Si O O O O Si Si O O O Si O Si O O Si Si O Si Si O O O O O O O Si O O Si O O O O O O O Si O Si Si O O Si O Si O O O O Si O O O O Si O O O Si O O Si O O Si O O Si Si Si O Hf Hf O O O O O O O O Hf O Hf O O O O O Hf O Hf O Hf O O O O O Hf Hf O O Hf Hf O O O O O Hf Hf O O O O Hf Hf O O O O Hf Hf O O O O Hf Hf O O Hf Hf O Hf Hf O O O Hf O O Sm La O O O Sm Sm O O O O La La O O La Sm O O", "tags": "00000101101101110010101010110010110000110110010101101101111000011010010022122212111111222121212112212111221211122211112212211211122222211221221111111111111111111111", "positions_angstrom": [[2.89, 8.423, 5.605], [7.888, 6.806, 5.953], [8.286, 2.009, 6.931], [9.665, 8.575, 5.457], [4.387, 8.602, 5.03], [9.864, 10.268, 12.401], [6.776, 9.222, 8.486], [5.971, 2.631, 10.585], [2.663, 5.892, 14.132], [8.072, 8.752, 7.623], [7.736, 7.974, 13.014], [8.005, 4.066, 12.162], [1.938, 3.24, 6.672], [6.426, 10.128, 9.79], [0.971, 7.218, 11.907], [7.851, 6.237, 9.375], [1.843, 8.073, 8.146], [3.144, 2.26, 6.192], [8.997, 5.286, 11.984], [1.388, 6.0, 6.147], [6.866, 0.444, 12.274], [4.971, 0.527, 5.44], [0.816, 9.933, 12.986], [1.742, 9.541, 5.248], [6.611, 5.306, 9.967], [8.966, 5.626, 8.141], [8.955, 6.098, 10.569], [0.89, 3.248, 11.917], [0.643, 9.047, 7.605], [0.4, 2.81, 6.368], [0.378, 1.122, 9.961], [2.182, 4.626, 5.909], [3.566, 7.052, 11.819], [6.562, 8.367, 11.946], [7.006, 9.18, 5.195], [5.868, 2.868, 5.884], [1.496, 6.551, 7.678], [10.315, 5.756, 5.849], [2.178, 7.063, 10.908], [6.972, 7.64, 9.242], [8.16, 8.385, 6.028], [6.066, 9.862, 11.458], [0.02, 4.612, 12.312], [10.125, 0.452, 5.977], [8.85, 5.644, 6.518], [1.95, 0.856, 10.14], [0.329, 9.528, 6.067], [2.161, 8.22, 9.717], [4.987, 1.571, 7.943], [10.365, 2.492, 10.806], [2.242, 5.743, 9.949], [9.874, 1.693, 6.949], [9.855, 0.066, 10.769], [4.471, 10.262, 11.495], [2.157, 7.042, 5.17], [6.271, 6.838, 16.607], [5.863, 7.681, 15.299], [4.224, 4.023, 9.416], [8.503, 6.512, 13.005], [5.635, 9.435, 7.36], [4.702, 1.822, 6.351], [6.578, 3.609, 8.246], [3.113, 8.473, 7.222], [3.583, 7.049, 13.454], [9.032, 8.927, 12.799], [1.97, 3.516, 8.257], [2.622, 4.252, 9.591], [10.328, 1.296, 8.434], [8.047, 4.34, 6.054], [5.858, 3.93, 9.62], [7.188, 3.207, 6.776], [5.518, 9.542, 5.746], [3.54, 2.23, 22.143], [0.039, 0.76, 23.536], [10.204, 4.492, 16.543], [7.035, 2.229, 22.147], [5.285, 4.717, 23.913], [5.29, 7.158, 23.963], [4.02, 1.35, 18.798], [5.291, 9.966, 23.909], [2.231, 3.464, 10.962], [6.479, 6.644, 19.146], [1.681, 6.151, 20.16], [3.392, 10.234, 19.828], [0.78, 9.112, 15.681], [0.062, 4.936, 19.871], [0.036, 4.758, 21.956], [0.034, 7.481, 22.15], [0.045, 10.009, 21.951], [7.037, 9.092, 18.103], [1.792, 9.964, 23.907], [3.128, 4.982, 16.019], [3.537, 4.758, 21.957], [5.33, 7.938, 18.169], [0.038, 2.232, 22.149], [7.218, 4.963, 19.855], [0.158, 8.619, 18.362], [3.538, 7.479, 22.153], [8.786, 4.717, 23.911], [9.259, 2.724, 16.272], [7.042, 7.477, 22.144], [3.434, 5.044, 19.909], [8.757, 2.252, 18.486], [3.163, 9.207, 18.036], [1.792, 1.905, 23.959], [3.54, 0.759, 23.534], [1.806, 7.442, 18.586], [8.784, 7.162, 23.97], [3.294, 4.284, 18.068], [8.787, 3.526, 20.327], [5.284, 3.982, 20.099], [3.544, 10.004, 21.952], [7.038, 6.011, 23.54], [8.786, 3.347, 22.438], [3.843, 6.834, 19.073], [10.351, 0.871, 17.901], [2.626, 6.995, 16.632], [7.202, 8.225, 14.526], [7.037, 0.762, 23.538], [8.787, 8.597, 22.435], [2.616, 0.503, 15.193], [1.785, 4.714, 23.911], [8.792, 9.97, 23.903], [0.378, 5.952, 17.997], [2.775, 9.137, 15.969], [1.787, 8.595, 22.435], [5.264, 9.228, 20.075], [8.902, 0.873, 20.0], [7.408, 3.939, 18.137], [5.286, 1.91, 23.966], [5.287, 3.349, 22.438], [5.291, 8.595, 22.436], [1.782, 7.156, 23.965], [7.038, 10.007, 21.954], [0.033, 6.01, 23.541], [7.204, 10.189, 19.763], [1.863, 3.621, 20.296], [1.788, 3.347, 22.436], [3.535, 6.009, 23.543], [4.632, 3.801, 15.976], [8.786, 1.91, 23.965], [7.039, 4.755, 21.956], [0.004, 10.103, 19.721], [6.907, 1.334, 18.504], [1.853, 8.794, 20.297], [2.72, 0.285, 13.011], [8.711, 7.413, 17.867], [8.929, 6.079, 19.803], [2.992, 8.516, 13.946], [9.594, 6.134, 15.668], [8.018, 2.077, 11.585], [4.184, 1.319, 9.822], [1.415, 2.254, 13.068], [5.059, 6.874, 14.122], [1.474, 3.841, 15.96], [4.9, 8.791, 16.021], [1.917, 2.266, 18.258], [0.131, 1.029, 15.286], [9.304, 1.06, 13.193], [8.742, 8.886, 20.26], [0.412, 7.387, 14.13], [5.391, 2.941, 17.899], [1.658, 0.786, 19.953], [10.413, 3.561, 18.401]]}, "structure_after_r2SCAN": {"cell_angstrom": [10.5, 10.5, 29.0], "elements": "Si O O O O Si Si O O O Si O Si O O Si Si O Si Si O O O O O O O Si O O Si O O O O O O O Si O Si Si O O Si O Si O O O O Si O O O O Si O O O Si O O Si O O Si O O Si Si Si O Hf Hf O O O O O O O O Hf O Hf O O O O O Hf O Hf O Hf O O O O O Hf Hf O O Hf Hf O O O O O Hf Hf O O O O Hf Hf O O O O Hf Hf O O O O Hf Hf O O Hf Hf O Hf Hf O O O Hf O O Sm La O O O Sm Sm O O O O La La O O La Sm O O", "tags": "00000101101101110010101010110010110000110110010101101101111000011010010022122212111111222121212112212111221211122211112212211211122222211221221111111111111111111111", "positions_angstrom": [[2.89, 8.423, 5.605], [7.888, 6.806, 5.953], [8.286, 2.009, 6.931], [9.665, 8.575, 5.457], [4.387, 8.602, 5.03], [9.884, 10.371, 12.384], [6.776, 9.222, 8.486], [5.861, 2.757, 10.608], [2.722, 6.109, 13.999], [8.072, 8.752, 7.623], [7.826, 8.047, 12.953], [8.084, 4.172, 12.143], [1.938, 3.24, 6.672], [6.545, 10.176, 9.77], [1.01, 7.325, 11.853], [7.862, 6.283, 9.361], [1.843, 8.073, 8.146], [3.144, 2.26, 6.192], [9.065, 5.396, 11.954], [1.388, 6.0, 6.147], [6.804, 0.482, 12.297], [4.971, 0.527, 5.44], [0.859, 10.074, 12.91], [1.742, 9.541, 5.248], [6.648, 5.337, 9.948], [8.966, 5.626, 8.141], [8.973, 6.212, 10.542], [0.924, 3.357, 11.847], [0.643, 9.047, 7.605], [0.4, 2.81, 6.368], [0.344, 1.186, 9.965], [2.182, 4.626, 5.909], [3.642, 7.185, 11.713], [6.65, 8.399, 11.876], [7.006, 9.18, 5.195], [5.868, 2.868, 5.884], [1.496, 6.551, 7.678], [10.315, 5.756, 5.849], [2.221, 7.138, 10.876], [6.936, 7.651, 9.211], [8.16, 8.385, 6.028], [6.109, 9.882, 11.412], [0.1, 4.737, 12.21], [10.125, 0.452, 5.977], [8.85, 5.644, 6.518], [1.884, 0.853, 10.205], [0.329, 9.528, 6.067], [2.198, 8.276, 9.684], [4.987, 1.571, 7.943], [10.404, 2.609, 10.735], [2.21, 5.786, 9.96], [9.874, 1.693, 6.949], [9.778, 0.188, 10.76], [4.509, 10.218, 11.375], [2.157, 7.042, 5.17], [6.29, 6.983, 16.489], [5.952, 7.855, 15.187], [4.228, 4.185, 9.29], [8.591, 6.6, 12.986], [5.635, 9.435, 7.36], [4.702, 1.822, 6.351], [6.578, 3.609, 8.246], [3.113, 8.473, 7.222], [3.672, 7.245, 13.341], [9.108, 9.0, 12.717], [1.97, 3.516, 8.257], [2.637, 4.323, 9.55], [10.328, 1.296, 8.434], [8.047, 4.34, 6.054], [5.833, 4.011, 9.589], [7.188, 3.207, 6.776], [5.518, 9.542, 5.746], [3.796, 2.555, 21.963], [0.295, 1.084, 23.356], [10.37, 4.732, 16.412], [7.291, 2.554, 21.967], [5.541, 5.042, 23.733], [5.546, 7.483, 23.784], [4.264, 1.61, 18.586], [5.547, 10.291, 23.729], [2.312, 3.48, 10.913], [6.727, 6.942, 19.002], [1.927, 6.435, 20.012], [3.634, 10.535, 19.657], [0.932, 9.344, 15.587], [0.313, 5.214, 19.698], [0.292, 5.082, 21.776], [0.29, 7.806, 21.97], [0.301, 10.334, 21.772], [7.264, 9.36, 17.908], [2.048, 10.289, 23.727], [3.3, 5.238, 15.852], [3.793, 5.083, 21.777], [5.543, 8.21, 18.032], [0.294, 2.557, 21.97], [7.458, 5.25, 19.686], [0.402, 8.893, 18.229], [3.794, 7.804, 21.973], [9.042, 5.042, 23.731], [9.428, 2.97, 16.137], [7.298, 7.802, 21.964], [3.684, 5.311, 19.73], [8.996, 2.524, 18.349], [3.384, 9.475, 17.891], [2.048, 2.23, 23.779], [3.796, 1.084, 23.354], [2.031, 7.71, 18.45], [9.04, 7.486, 23.79], [3.555, 4.571, 17.862], [9.03, 3.818, 20.156], [5.534, 4.282, 19.923], [3.8, 10.328, 21.772], [7.294, 6.336, 23.36], [9.042, 3.672, 22.258], [4.071, 7.109, 18.922], [10.58, 1.134, 17.746], [2.822, 7.269, 16.476], [7.313, 8.368, 14.453], [7.293, 1.086, 23.358], [9.043, 8.922, 22.255], [2.747, 0.751, 15.142], [2.041, 5.038, 23.732], [9.048, 10.295, 23.723], [0.62, 6.212, 17.838], [2.937, 9.369, 15.867], [2.043, 8.92, 22.255], [5.513, 9.522, 19.91], [9.142, 1.16, 19.855], [7.696, 4.244, 17.958], [5.542, 2.235, 23.786], [5.543, 3.674, 22.258], [5.547, 8.92, 22.256], [2.038, 7.481, 23.785], [7.294, 10.332, 21.775], [0.289, 6.334, 23.361], [7.448, 10.461, 19.578], [2.122, 3.918, 20.102], [2.045, 3.672, 22.256], [3.791, 6.334, 23.363], [4.774, 4.052, 15.653], [9.042, 2.235, 23.785], [7.295, 5.08, 21.776], [0.253, 10.401, 19.561], [7.177, 1.591, 18.307], [2.102, 9.1, 20.132], [2.815, 0.478, 12.917], [8.951, 7.692, 17.753], [9.178, 6.354, 19.644], [3.109, 8.719, 13.834], [9.723, 6.387, 15.594], [7.985, 2.14, 11.518], [4.102, 1.385, 9.828], [1.39, 2.4, 13.038], [5.142, 7.052, 14.012], [1.642, 4.102, 15.821], [5.065, 9.044, 15.864], [2.162, 2.545, 18.059], [0.229, 1.216, 15.21], [9.3, 1.134, 13.19], [8.983, 9.179, 20.072], [0.535, 7.608, 14.071], [5.646, 3.224, 17.601], [1.909, 1.086, 19.773], [10.651, 3.82, 18.239]]}, "notes_on_the_results": {"known_limit": "Where our DFT code holds a lanthanide's 4f shell in the core, it uses pslibrary's PAW files with an added f projector. That projector was set by agreement with VASP, so a repeat in VASP isn't wholly independent. "}, "run_times": ["melt and quench of 2 cells with the learned potential PET-MAD, 64 runs (164 atoms): 2,513 to 6,662 s each on 4 vCPUs (AMD EPYC, Intel Xeon).", "r²SCAN relaxation in our DFT code, 128 runs (164 atoms): 166 to 1,082 s each on 16 vCPUs (AMD EPYC, Intel Xeon).", "HSE06 single point in our DFT code, 4 runs (164 atoms): 564 to 1,004 s each on 16 vCPUs (AMD EPYC, Intel Xeon)."]}